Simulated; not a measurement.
{"formula": "K2PdCl4F2", "space_group": "I4/mmm", "property": "Bader charges", "method": {"name": "r²SCAN, with Bader's analysis of the density", "program": "our DFT code", "known_error": "In our tests on over 100 crystals, our DFT code's and VASP's mean charges of an element differed by 0.01 e in the median, and by about 0.3 e at most, in perchlorates, where our DFT code's match a calculation with all the electrons."}, "notes": ["A Bader charge is not an oxidation state: in a salt it's usually smaller, and in an alloy it also counts how the atoms share the space.", "Our own script averages the atoms' charges, and gives any maximum of the density on a bond between two like atoms of a non-metal or metalloid to those atoms.", "The remaining notes are on the crystal's structure and ground state.", "In our tests on compounds of Rh, Ir, Pd, Pt or Au with oxygen or a halogen, the gap in r²SCAN was typically 30 to 50% narrower than HSE06's, which may itself be too wide."], "values": {"mean_charges_e": {"K": 0.89, "Pd": 1.32, "Cl": -0.46, "F": -0.62}, "mean_basin_volumes_Å3": {"K": 21.2, "Pd": 11.7, "Cl": 29.3, "F": 17.7}}, "structure": {"cell": {"a": 6.748, "c": 9.105}, "sites": [["K", "4d", 0, 0.5, 0.25], ["Pd", "2a", 0, 0, 0], ["Cl", "8h", 0.2425, 0.2425, 0], ["F", "4e", 0, 0, 0.2127]], "relaxed_in": "r²SCAN", "starting_structure": "a calculated one from the Alexandria database"}, "ground_state": {"method": "r²SCAN", "program": "our DFT code", "energy_above_hull_meV_per_atom": 38, "magnetic_order": "none"}, "run_times": {"this_property": ["Our DFT code, r²SCAN single point with Bader charges (9 atoms, 192 k-points): 14 s on 4 vCPUs (Intel Xeon)."]}}